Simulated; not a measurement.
{"formula": "La5Pt2Bi", "space_group": "I4/mcm", "property": "electric field gradients and quadrupole couplings", "method": {"name": "r²SCAN", "program": "dft", "known_error": "These runs use the DFT code's usual PAW data, as the ground state did."}, "notes": ["Spin–orbit coupling is left out, which can move the gradients at and beside Pt and Bi. In our tests it moved some heavy elements' by next to nothing, and Bi's in Bi₂Se₃ by over half.", "We haven't compared a gradient at Pt with measurement, so the known error doesn't cover it.", "The gradients are those of the magnetic state, whose order, uneven filling of the orbitals or slight distortion can give a site a gradient or an asymmetry that the structure's symmetry forbids. Where it makes a site's atoms differ, the largest is given. An NQR line leaves out the hyperfine field of that order, which would split it."], "caution": "Some of these results are doubtful; see the notes after them.", "structure": {"cell": {"a": 8.305, "c": 14.155}, "sites": [["La", "4c", 0, 0, 0], ["La", "16l", 0.1548, 0.6548, 0.1351], ["Pt", "8h", 0.3561, 0.8561, 0], ["Bi", "4a", 0, 0, 0.25]], "relaxed_in": "r²SCAN", "starting_structure": "a calculated one from the Alexandria database"}, "values": {"sites": {"La1": {"Vzz_1e21_V_per_m2": 5.45, "asymmetry": 0.0, "isotope": "139La", "quadrupole_coupling_size_MHz": 27.2, "highest_NQR_line_MHz": 5.82}, "La2": {"Vzz_1e21_V_per_m2": 3.9, "asymmetry": 0.02, "isotope": "139La", "quadrupole_coupling_size_MHz": 19.4, "highest_NQR_line_MHz": 4.17}, "Pt": {"Vzz_1e21_V_per_m2": 1.07, "asymmetry": 0.52}, "Bi": {"Vzz_1e21_V_per_m2": -2.05, "asymmetry": 0.0, "Vzz_axis": "along c (towards a neighbouring La)", "isotope": "209Bi", "quadrupole_coupling_size_MHz": 20.9, "highest_NQR_line_MHz": 3.48}}}, "ground_state": {"method": "r²SCAN", "program": "dft", "energy_above_hull_meV_per_atom": 23, "magnetic_order": "ferromagnetic"}, "notes_on_the_results": {"notes": ["The gradients are for atoms at rest. Vzz is the tensor's principal value of largest size. A coupling is the size of eQVzz/h, for the isotope's tabulated quadrupole moment Q (Stone, IAEA, INDC(NDS)-0833, 2021, and for Bi arXiv:2503.19488). A site's number counts its element's sites in the structure's order.", "By Löwdin's projections in the DFT code, Bi's p orbital along the axis of Vzz holds 1.26 electrons, and the two across it 1.28 each on average. These counts move charge from anions to cations, so they compare only between sites with like neighbours, and to about 0.03 electron. In our tests an imbalance of under 0.2 electron followed the gradient poorly.", "The gradient at Pt is what is left of large parts that cancel.", "At La1, La2 and Pt, a coarser mesh of k-points may change the gradient by up to a quarter, or by 0.04 × 10²¹ V/m² where it is small.", "The remaining notes are on the crystal's structure and ground state.", "DFT often gives a metal weak moments that the real one lacks, so this one's may not be real."]}, "run_times": {"this_property": ["r²SCAN single point with electric field gradients (16 atoms, 432 k-points, spin-polarised): 2.1 min on 16 vCPUs (Intel Xeon).", "r²SCAN single point with electric field gradients on a coarser k-mesh as a check (16 atoms, 200 k-points, spin-polarised): 9.6 min on 4 vCPUs (Intel Xeon).", "r²SCAN single point (16 atoms, 200 k-points, spin-polarised): 70 s on 16 vCPUs (Intel Xeon).", "Together these used 91 vCPU-minutes."]}}